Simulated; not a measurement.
{"subject": "Segregation of Ru in place of Al to the Σ7 (321)[-111] symmetric tilt boundary of NiAl (CsCl type)", "series": ["Guests in place of Al at the Σ7 (321)[-111] symmetric tilt boundary of NiAl (CsCl type), in which the guest changes", "Ru in place of Al at the grain boundaries of NiAl (CsCl type), in which the boundary changes"], "method": "Plane-wave PAW r²SCAN, at a cutoff of 480 eV, with no spin–orbit coupling, zero-point energy or entropy. The periodic cell has 204 sites and one guest for every 0.92 nm² of the boundary, 9.1 Å from its images. Its size is fixed, and its second boundary, whose atoms are held, is 13.2 Å away. The learned potential PET-MAD proposed forms at the boundary from 57 starts. r²SCAN relaxed 7 of those forms, mostly the likeliest to be lowest. The perfect crystal, in a cell of 128 sites, was searched likewise. Throughout, the perfect crystal included, the guest replaces one Al atom. It may prefer another sort of site, which isn't compared here. A guest beside a vacancy wasn't tried, and a large one may lie lower there. Relaxations ran to 0.015 eV/Å, looser than the program's default, on 4 k-points with a Gaussian smearing of 0.25 eV. Each energy is a single point on 24 k-points, at a smearing of 0.15 eV, with a search for lower electronic states, extrapolated to no smearing. In those the program solves a few k-points and interpolates to the rest, which isn't its default, and the search's trials take a coarser mesh. The other cells' meshes are about as dense. The other methods are such single points on r²SCAN's lowest structures, scaled to their own volume of NiAl: PBEsol (360 eV, lengths × 0.9993) and RPBE (360 eV, lengths × 1.0186). Neighbours are an element's atoms up to 1.25 times as far as its nearest. A segregation energy is a form's energy less that of the guest's lowest form in the perfect crystal, so a negative one means that the boundary binds it. Whether the guest would dissolve or precipitate isn't tested.", "known_errors": "In our tests on 6 cases in conducting compounds, twice the area moved the lowest segregation energy by 0.03 eV on average (3% of the mean size, and at most 0.05 eV), and the change in the work of separation by 0.02 eV on average (2% of the mean size, and at most 0.03 eV). Harder searches on other potentials found a form over 0.05 eV lower, in the bulk or at the boundary, in 1 of 20 random cases, and on the faces in 1 of 20. The wider cells were of NiAl, RuAl and TiN, the searches were in those, ZrN and TaN, and neither had a silicide or an antisite.", "lab_check": "Too few measurements could be compared to pass or fail our segregation energies in conducting compounds. Against the only one, a loosely measured free energy in NiAl, r²SCAN bound the guest too strongly, by 438% of the measured size.", "clean_boundary": {"method": "r²SCAN", "crystal": "CsCl type", "sigma": 7, "disorientation_deg": 38.21, "energy_J_m2": 1.101, "excess_volume_A": 0.23, "work_of_separation_J_m2": 3.0, "roomiest_hole_radius_A": 1.91, "roomiest_hole_radius_in_the_bulk_A": 1.6, "repeat_in_coincidence_cells": 1, "found_by": "A search of 787 trials on interatomic potentials, ranked by the learned PET-MAD, varied the grains' slide, the boundary's number of atoms and its repeat, at the crystal's composition. r²SCAN relaxed the lowest candidates, and this is the lowest of those that ended soundly, or the simplest that ties with it."}, "in_the_perfect_crystal": [{"form": "in place of Al", "r²SCAN": {"site_without_the_guest": {"neighbours": "8 Ni at a mean 2.48 Å and 6 Al at a mean 2.86 Å", "Voronoi_volume_A3": 11.7}, "guest_to_neighbours_A": {"Ni": [2.56, 2.56, 2.56, 2.56, 2.56, 2.56, 2.56, 2.56], "Al": [2.78, 2.78, 2.78, 2.79, 2.79, 2.79]}, "guest_Voronoi_volume_A3": 12.3, "largest_move_of_the_host_A": 0.08, "guest_Bader_charge_e": -0.86, "guest_Hirshfeld_moment_muB": 0.0}, "PBEsol": {"guest_Hirshfeld_moment_muB": 0.0}, "RPBE": {"guest_Hirshfeld_moment_muB": 0.0}}], "at_the_boundary": [{"form": "in place of Al, 1.8 Å from the plane (the roomiest site)", "such_places_per_nm2": 3.26, "r²SCAN": {"site_without_the_guest": {"neighbours": "7 Ni at a mean 2.55 Å and 7 Al at a mean 2.99 Å", "Voronoi_volume_A3": 13.5}, "guest_to_neighbours_A": {"Ni": [2.52, 2.54, 2.63, 2.66, 2.7, 2.71, 2.81, 3.05], "Al": [2.56, 2.63, 2.76, 2.8, 3.03, 3.14]}, "guest_Voronoi_volume_A3": 13.8, "largest_move_of_the_host_A": 0.27, "guest_Bader_charge_e": -0.85, "guest_Hirshfeld_moment_muB": 0.0, "segregation_energy_eV": -0.62}, "PBEsol": {"guest_Hirshfeld_moment_muB": 0.0}, "RPBE": {"guest_Hirshfeld_moment_muB": 0.0}}, {"form": "in place of Al, 0.5 Å from the plane", "such_places_per_nm2": 3.26, "r²SCAN": {"site_without_the_guest": {"neighbours": "7 Ni at a mean 2.47 Å and 6 Al at a mean 2.85 Å", "Voronoi_volume_A3": 12.1}, "guest_to_neighbours_A": {"Al": [2.48, 2.73, 2.73, 2.81, 2.81, 2.85], "Ni": [2.5, 2.51, 2.53, 2.55, 2.63, 2.65, 2.74]}, "guest_Voronoi_volume_A3": 12.6, "largest_move_of_the_host_A": 0.47, "guest_Bader_charge_e": -1.17, "guest_Hirshfeld_moment_muB": 0.0, "segregation_energy_eV": -0.56}}, {"form": "in place of Al, 2.1 Å from the plane", "such_places_per_nm2": 3.26, "r²SCAN": {"site_without_the_guest": {"neighbours": "7 Ni at a mean 2.46 Å and 6 Al at a mean 2.81 Å", "Voronoi_volume_A3": 11.9}, "guest_to_neighbours_A": {"Al": [2.47, 2.56, 2.64, 2.75, 2.79, 3.02], "Ni": [2.54, 2.54, 2.55, 2.55, 2.6, 2.66, 2.66]}, "guest_Voronoi_volume_A3": 12.3, "largest_move_of_the_host_A": 0.45, "guest_Bader_charge_e": -1.32, "guest_Hirshfeld_moment_muB": 0.0, "segregation_energy_eV": -0.53}}, {"form": "in place of Al, 2.8 Å from the plane", "such_places_per_nm2": 3.26, "r²SCAN": {"site_without_the_guest": {"neighbours": "8 Ni at a mean 2.50 Å and 6 Al at a mean 2.87 Å", "Voronoi_volume_A3": 12.0}, "guest_to_neighbours_A": {"Ni": [2.55, 2.55, 2.58, 2.6, 2.65, 2.66, 2.7, 2.76], "Al": [2.6, 2.63, 2.63, 2.68, 2.87, 3.14]}, "guest_Voronoi_volume_A3": 12.8, "largest_move_of_the_host_A": 0.59, "guest_Bader_charge_e": -1.07, "guest_Hirshfeld_moment_muB": 0.0, "segregation_energy_eV": -0.38}}, {"form": "in place of Al, 1.5 Å from the plane (the tightest site)", "such_places_per_nm2": 3.26, "r²SCAN": {"site_without_the_guest": {"neighbours": "7 Ni at a mean 2.41 Å and 5 Al at a mean 2.74 Å", "Voronoi_volume_A3": 11.3}, "guest_to_neighbours_A": {"Ni": [2.39, 2.42, 2.47, 2.53, 2.54, 2.55, 2.58], "Al": [2.5, 2.56, 2.6, 2.79, 2.85]}, "guest_Voronoi_volume_A3": 11.7, "largest_move_of_the_host_A": 0.56, "guest_Bader_charge_e": -1.34, "guest_Hirshfeld_moment_muB": 0.0, "segregation_energy_eV": -0.36}}, {"form": "in place of Al, 1.1 Å from the plane", "such_places_per_nm2": 3.26, "r²SCAN": {"site_without_the_guest": {"neighbours": "8 Ni at a mean 2.52 Å and 6 Al at a mean 3.00 Å", "Voronoi_volume_A3": 12.7}, "guest_off_that_site_A": 0.42, "guest_to_neighbours_A": {"Ni": [2.5, 2.56, 2.59, 2.61, 2.79, 2.82, 2.86, 2.9], "Al": [2.64, 2.67, 2.95, 2.97, 2.99]}, "guest_Voronoi_volume_A3": 14.2, "largest_move_of_the_host_A": 0.7, "guest_Bader_charge_e": -0.64, "guest_Hirshfeld_moment_muB": 0.0, "segregation_energy_eV": -0.35}}], "lowest_form": {"segregation_energy_eV": {"r²SCAN": -0.62, "PBEsol": -0.54, "RPBE": -0.48}, "agreement": "The methods agree on the sign. In r²SCAN, PBEsol and RPBE the boundary binds the guest. They span 0.14 eV, or 23% of the largest."}, "cohesion": {"method": "The cell is parted at the weakest cut that was found for the clean boundary (others may be as weak) by 13 Å of vacuum, with a dipole correction, and relaxed. The change in the work of separation is the guest's energy on the faces less that in its lowest form at the boundary (Rice and Wang's measure), so a positive one strengthens it and a negative one embrittles it. This is ideal brittle parting, with no plasticity, and it matters only as far as the guest gathers there. r²SCAN relaxed 3 of the potential's forms on the faces.", "lab_check": "Too few measurements could be compared to pass or fail our changes to cohesion in conducting compounds. r²SCAN had the right sign for 0 of 2 guests that mechanical tests find to strengthen NiAl's boundaries, or for 2 of 2 with the guest left where the cut finds it. No other compound was checked.", "with_the_guest_in_its_lowest_form_on_or_just_under_either_face": {"form": "in place of Al, 1.3 Å beneath the outermost plane of a face that ends in Al and Ni, though open to the vacuum", "r²SCAN": {"site_without_the_guest": {"neighbours": "7 Ni at a mean 2.49 Å and 5 Al at a mean 2.89 Å"}, "guest_to_neighbours_A": {"Ni": [2.43, 2.47, 2.53, 2.54, 2.62, 2.62, 2.62], "Al": [2.59, 2.67, 2.91, 2.94, 2.98]}, "largest_move_of_the_host_A": 0.16, "guest_Bader_charge_e": -0.75, "guest_Hirshfeld_moment_muB": 0.85, "change_in_work_function_eV": 0.0, "segregation_energy_eV": -0.29}, "PBEsol": {"guest_Hirshfeld_moment_muB": 0.0}, "RPBE": {"guest_Hirshfeld_moment_muB": 0.0}, "change_in_work_of_separation_eV_per_guest": {"r²SCAN": 0.33, "PBEsol": 0.35, "RPBE": 0.29}, "at_this_coverage": {"r²SCAN": {"J_m2": 0.06, "percent_of_the_clean_work": 1.9}}, "agreement": "The methods agree on the sign. In r²SCAN, PBEsol and RPBE it raises the work of separation of the boundary. They span 0.06 eV, or 17% of the largest."}, "with_the_guest_left_where_that_cut_finds_it": "the same form"}, "structure": {"about": "The lowest form at the boundary, relaxed in r²SCAN, in Å, from the guest outwards. The boundary is normal to z.", "cell": [[8.267, -6.186, 0.0], [6.614, 6.186, 0.0], [0.0, 0.0, 26.488]], "atoms": "Ru 0.00 0.00 0.00; Ni -2.45 0.09 0.58; Ni -1.06 2.30 0.22; Al 1.43 2.11 0.22; Al 1.42 -1.86 1.19; Ni 0.61 -2.29 -1.15; Ni -1.01 -2.03 1.39; Ni 2.64 0.10 0.58; Ni 0.47 1.85 -1.92; Al 1.42 -0.36 -2.34; Al -1.80 -1.93 -0.93; Ni -0.98 -0.43 -2.60; Al -0.10 1.92 2.33; Ni 0.71 -0.32 2.95; Al -1.92 1.67 -1.83; Al -1.75 -0.27 2.92; Al 3.11 -2.03 -0.96; Ni 2.39 2.07 2.38; Al 3.04 1.75 -1.85; Al -0.20 -3.99 0.26; Ni -2.57 2.06 2.40; Al -3.52 2.20 0.25; Al -3.51 -1.95 1.28; Al -0.19 4.16 -0.99; Al -0.24 -2.64 -3.36; Al -3.51 -0.41 -2.52; Al 3.21 -0.27 2.92; Al -0.27 1.36 -4.15; Ni 0.71 4.18 1.31; Ni 2.28 -3.92 0.26; Ni 3.96 2.29 0.23; Ni -0.80 -2.45 3.87; Ni 4.01 -2.00 1.36; Ni 3.97 -0.42 -2.54; Ni 2.25 -2.58 -3.27; Al -1.83 4.25 1.29; Ni 2.21 1.31 -4.06; Ni 0.75 -4.14 2.39; Ni -0.93 1.47 4.55; Al 1.64 -2.46 3.87; Ni -1.14 -4.38 -1.88; Al 4.90 -0.02 -0.07; Ni 0.63 -0.86 -4.81; Ni -2.68 4.02 -1.08; Ni -2.71 -2.59 -3.26; Ni -4.33 -2.19 -1.07; Ni -1.06 3.59 -3.28; Al 1.56 1.47 4.56; Al -5.04 -0.02 -0.05; Al 1.39 -4.49 -1.84; Al 1.42 3.56 -3.35; Ni -2.76 1.34 -4.08; Al -1.76 -4.21 2.38; Ni -4.46 1.79 -1.88; Ni -4.23 -0.31 2.96; Al -1.87 -0.86 -4.84; Al -0.04 -0.69 5.32; Ni 0.85 3.73 3.82; Al -1.66 3.72 3.90; Al -3.32 -2.47 3.90; Al 3.09 -0.86 -4.82; Ni 2.45 -0.70 5.29; Al -3.39 1.47 4.57; Ni -2.50 -0.71 5.31; Al -5.05 1.99 2.39; Al -3.54 3.56 -3.32; Ni 4.16 -2.44 3.86; Ni 0.83 -6.13 0.47; Ni 4.03 1.45 4.56; Ni 0.55 -4.86 -4.09; Al 4.70 1.35 -4.12; Ni 5.69 -0.32 2.98; Ni 0.59 3.12 -5.64; Ni -5.94 -0.42 -2.57; Ni -1.07 -3.08 -5.63; Al 1.41 -3.08 -5.61; Ni -1.06 0.91 -6.41; Al -0.08 -4.72 4.57; Ni -4.35 -0.88 -4.87; Al 1.42 0.90 -6.38; Al -1.90 3.10 -5.62; Al -5.23 1.35 -4.13; Ni 0.77 -2.92 6.13; Al 6.41 -0.40 -2.52; Al -0.05 3.26 6.09; Ni 0.76 1.06 6.84; Al -1.70 -2.93 6.10; Al 3.06 3.10 -5.61; Al -1.72 1.06 6.86; Al -0.22 5.32 -4.84; Al -0.24 -1.30 -7.14; Al 4.92 -0.70 5.33; Al -6.71 -0.27 2.87; Al -5.00 -0.70 5.31; Ni 2.41 3.26 6.13; Al -3.54 0.91 -6.38; Ni -2.55 3.27 6.13; Ni 5.57 -0.89 -4.86; Ni 3.89 -3.07 -5.60; Al 3.25 -2.92 6.09; Ni 3.90 0.90 -6.39; Ni 2.25 -1.30 -7.10; Ni -5.88 1.45 4.54; Al 3.24 1.05 6.86; Ni -0.85 5.48 5.30; Ni -2.71 -1.31 -7.11; Ni -0.89 -1.15 7.63; Al 1.60 -1.14 7.63; Ni -4.21 1.05 6.84; Al -0.24 -5.28 -6.38; Al -0.26 2.65 -7.92; Al -3.37 -1.14 7.63; Ni 2.21 2.66 -7.95; Al 4.71 -1.30 -7.15; Ni -1.06 4.88 -7.12; Al 1.59 -5.13 6.86; Ni 0.55 -3.53 -7.95; Ni 4.08 -1.16 7.64; Ni 0.64 0.51 -8.70; Ni -2.75 2.66 -7.95; Ni -6.02 0.91 -6.40; Al -1.91 -3.53 -7.92; Al -1.86 0.48 -8.68; Ni -0.91 2.84 8.38; Al -5.20 -1.30 -7.16; Ni 5.72 1.06 6.85; Al 1.57 2.83 8.41; Al -0.08 -3.36 8.41; Al -0.03 0.62 9.12; Al 3.05 -3.53 -7.91; Al 3.10 0.48 -8.68; Al -1.71 5.05 7.63; Ni 2.39 -3.34 8.38; Ni -2.57 -3.34 8.38; Al -3.39 2.82 8.41; Ni 2.46 0.63 9.17; Ni -2.50 0.63 9.17; Al 1.37 -1.76 -9.33; Ni -1.15 -1.80 -9.40; Ni -5.85 -1.15 7.62; Ni -4.32 0.51 -8.70; Ni 0.77 -1.62 9.96; Al -3.59 -1.76 -9.34; Al -1.71 -1.59 9.92; Ni 3.81 -1.80 -9.40; Ni 5.60 0.51 -8.70; Al 4.93 0.62 9.12; Ni 0.50 4.38 -9.41; Al -5.00 0.62 9.12; Al -1.94 4.42 -9.34; Al 3.24 -1.59 9.92; Ni -1.02 2.26 -10.28; Al 1.47 2.22 -10.39; Ni 0.80 -5.55 9.17; Al -0.21 -0.04 -10.85; Ni -4.19 -1.63 9.96; Al -0.06 4.60 9.92; Ni 0.68 2.40 10.68; Al -6.82 0.48 -8.68; Ni 2.27 -0.09 -10.86; Al -0.19 -3.97 -10.39; Al -1.76 2.37 10.74; Al -3.49 2.22 -10.39; Ni -2.69 -0.09 -10.86; Ni 2.29 -3.92 -10.28; Ni 3.95 2.26 -10.28; Ni -2.54 4.56 9.96; Ni -0.97 -3.79 10.68; Ni -0.79 0.19 11.37; Al 3.20 2.37 10.74; Al 1.55 -3.82 10.74; Al 1.64 0.25 11.40; Ni -4.28 2.40 10.68; Al 4.75 -0.04 -10.85; Al -3.32 0.25 11.40; Al -5.17 -0.04 -10.85; Ni 4.17 0.19 11.37; Ni -0.99 -2.23 -11.93; Al 1.54 -2.27 -11.96; Al -0.10 -2.15 12.25; Ni 2.37 -2.05 12.18; Ni 0.67 3.95 -11.93; Ni -2.59 -2.05 12.18; Al -3.42 -2.27 -11.96; Al -1.76 3.92 -11.96; Ni -5.75 0.19 11.37; Ni 3.97 -2.23 -11.93; Ni -0.93 4.13 12.18; Al 1.55 4.03 12.25; Ni 0.73 -0.27 -12.99; Ni 7.23 -0.09 -10.86; Al -1.74 -0.22 -13.00; Al 6.60 0.25 11.40; Ni 2.22 1.93 -12.85; Ni -2.74 1.93 -12.85; Al -0.18 2.00 13.19; Al 4.86 -2.15 12.25; Al 3.22 -0.22 -13.00; Ni 0.56 -4.26 -12.85; Ni -4.23 -0.27 -12.99; Al -1.83 -4.19 13.19; Ni 5.69 -0.27 -12.99; Al -5.14 2.00 13.19; Al -6.70 -0.22 -13.00"}, "run_times": ["relaxations with the learned potential PET-MAD, which propose the guest's sites, 3 runs (128 to 204 atoms): 64 to 362 s each on 16 vCPUs (AMD EPYC, Intel Xeon).", "r²SCAN relaxation, 2 runs (128 atoms): 86 to 100 s each on 8 vCPUs (AMD EPYC).", "r²SCAN single point, with a search for lower electronic states, in the DFT code, 3 runs (128 to 204 atoms): 30 to 73 s each on one H200.", "r²SCAN single point, with a search for lower electronic states, in the DFT code (128 atoms): 396 s on 16 vCPUs (AMD EPYC).", "PBEsol stresses of the perfect crystal, for its lattice, in the DFT code (2 atoms): 5 s on 16 vCPUs (AMD EPYC).", "PBEsol single point, with a search for lower electronic states, in the DFT code, 3 runs (128 to 204 atoms): 26 to 28 s each on one H200.", "PBEsol single point, with a search for lower electronic states, in the DFT code (128 atoms): 56 s on 16 vCPUs (AMD EPYC).", "RPBE stresses of the perfect crystal, for its lattice, in the DFT code (2 atoms): 7 s on 16 vCPUs (AMD EPYC).", "RPBE single point, with a search for lower electronic states, in the DFT code, 3 runs (128 to 204 atoms): 24 to 44 s each on one H100.", "RPBE single point, with a search for lower electronic states, in the DFT code (128 atoms): 88 s on 16 vCPUs (AMD EPYC).", "r²SCAN relaxation, 2 runs (204 atoms): 14 s each on one H200.", "r²SCAN relaxation, 16 runs (204 atoms): 118 to 501 s each on 16 vCPUs (AMD EPYC, AMD EPYC 9755, Intel Xeon, Intel Xeon 6975P-C).", "r²SCAN single point, with a search for lower electronic states, in the DFT code, 8 runs (204 atoms): 56 to 101 s each on one H100.", "PBEsol single point, with a search for lower electronic states, in the DFT code, 2 runs (204 atoms): 29 to 33 s each on one H100.", "RPBE single point, with a search for lower electronic states, in the DFT code, 2 runs (204 atoms): 33 to 34 s each on one H200.", "r²SCAN relaxation, 2 runs (204 atoms): 14 to 29 s each on one H100."]}